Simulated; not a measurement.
{"material": "Au(111) on Li₂O(111) (antifluorite structure)", "family": "metal films on oxides and halides", "design": {"metal": "Au(111)", "substrate": "Li2O(111)"}, "interface": "Au(111) on Li₂O(111) (antifluorite structure)", "metal_structure": "fcc", "model": "A clean film on a clean face, at 0 K. It is strained to a common cell with at least six of its atoms to a layer, and never to a smaller one or a multiple of that, even where the two lattices match, so it usually meets the face at many different sites. The work of adhesion is the work to part them, or twice the metal's surface energy if that is less. The contact angle follows from it by the Young–Dupré equation.", "method": "r²SCAN+rVV10 with PAW at 450 eV, in the DFT code. The learned potential PET-MAD searched for the face's reconstruction and the film's placing, and DFT relaxed the lowest that it found, with the ceramic's lower half held and the film's outer layers rigid. There is no dipole correction. Each material's crystal and surface energy, and an insulator's band edges, were calculated once beforehand, and aren't among this design's timed runs.", "check_against_measurements": {"summary": "The work of adhesion was compared with published wetting, mostly read at second hand (Harding 1970, Ogino 1973, Li 1992, Gladkikh 2015, and others). Nearly all is of liquid drops, whose works were divided by 0.78, the median ratio of the liquids' measured tensions to the calculated surface energies. On 46 pairs, changes were 0.73 J/m² off, against 0.84 for predicting none, but changes of substrate alone were no better than predicting none, and Fe, Co and Ni on silica came out about 1 J/m² too low. So the least change is supported only for a change of metal. A single contact angle, fitted to all pairs, does better, at 0.60. Pairs that reacted in the laboratory were left out, though some are allowed here, such as Ti on MgO. The angle was not scored, and the height and the barrier are unchecked. Three pairs that were found later, on Y₂O₃ and BaTiO₃, were missed by 0.4 to 0.6 J/m², and leave those figures nearly as they are. Only 16 of the listed crystals were compared, so the rest are unchecked, as are films of Sb, Bi and compounds.", "properties": {"work of adhesion": {"bar": "missed, with an error in a change of 0.73 J/m² where at most 0.45 was allowed, and 73% of signs right where 80% were needed", "least_change_taken_as_resolved": "0.8 J/m²"}}, "failed": {"a work of adhesion's change between two substrates": "an error in a change of 0.68 J/m², against a bar of 0.45 and 0.60 for predicting no change"}}, "work_of_adhesion_J_per_m2": 0.68, "work_to_part_J_per_m2": 0.68, "work_to_part_before_sides_relax_J_per_m2": 0.71, "work_to_part_by_PET_MAD_J_per_m2": 0.3, "given_back_as_sides_relax_J_per_m2": {"film": 0.01, "ceramic": 0.02}, "contact_angle_degrees": 116, "metal_surface_energy_J_per_m2": 1.22, "ceramic_surface_energy_mean_of_both_faces_J_per_m2": 0.76, "first_layer_above_highest_ceramic_atom_angstrom": 2.51, "first_layer_to_nearest_ceramic_atom": {"Au–Li": {"least_angstrom": 2.67, "mean_angstrom": 2.8, "film_atoms": 9, "film_atoms_near_the_least": 9, "near_means_within_angstrom": 0.35}, "Au–O": {"least_angstrom": 3.09, "mean_angstrom": 3.41, "film_atoms": 9, "film_atoms_near_the_least": 4, "near_means_within_angstrom": 0.35}}, "in_the_top_angstrom_of_a_cell_of_the_bare_face": "1 Li and 1 O", "area_angstrom2": 63.1, "film_principal_strains": [-0.0188, -0.0188], "angle_as_laid_between_film_shortest_in_plane_bond_and_face_shortest_repeat_degrees": 19.1, "k_mesh": [4, 4, 1], "electron_barrier_with_HSE06_edges_eV": 5.42, "ceramic_HSE06_gap_on_its_mesh_eV": 6.67, "barrier_range_over_the_middle_atoms_eV": 0.13, "barrier_definition": "The bulk's HSE06 conduction edge, lined up on the electrostatic potential at the slab's middle atoms, less the slab's r²SCAN+rVV10 Fermi level. The range is the span of those atoms' line-ups. That span is between single sites of a thin, relaxed slab, and isn't the mean's error. In 173 test designs the innermost atoms alone moved the mean by at most about 0.25 eV.", "bulk_HSE06_and_r2SCAN_edges_seconds_on_16_CPUs": 6, "structure_relaxed_by_PET_MAD": {"cell_angstrom": [[-1.613, 8.381, 0.0], [-6.452, -5.587, 0.0], [0.0, 0.0, 30.321]], "elements": ["Li", "Li", "Li", "Li", "Li", "Li", "Li", "O", "O", "O", "O", "O", "O", "O", "Li", "Li", "Li", "Li", "Li", "Li", "Li", "Li", "Li", "Li", "Li", "Li", "Li", "Li", "O", "O", "O", "O", "O", "O", "O", "Li", "Li", "Li", "Li", "Li", "Li", "Li", "Li", "Li", "Li", "Li", "Li", "Li", "Li", "O", "O", "O", "O", "O", "O", "O", "Li", "Li", "Li", "Li", "Li", "Li", "Li", "Li", "Li", "Li", "Li", "Li", "Li", "Li", "O", "O", "O", "O", "O", "O", "O", "Li", "Li", "Li", "Li", "Li", "Li", "Li", "Au", "Au", "Au", "Au", "Au", "Au", "Au", "Au", "Au", "Au", "Au", "Au", "Au", "Au", "Au", "Au", "Au", "Au", "Au", "Au", "Au", "Au", "Au", "Au", "Au", "Au", "Au", "Au", "Au", "Au", "Au", "Au", "Au", "Au", "Au", "Au"], "positions_angstrom": [[-3.231, 1.859, 5.5], [-1.618, 4.652, 5.5], [-6.456, 1.859, 5.5], [-1.618, -0.935, 5.5], [-6.456, -3.728, 5.5], [-4.844, -0.935, 5.5], [-4.844, 4.652, 5.5], [-4.842, 0.928, 6.133], [-3.229, 3.721, 6.133], [-1.616, 6.515, 6.133], [-3.229, -1.866, 6.133], [-1.616, 0.928, 6.133], [-6.455, -1.866, 6.133], [-6.455, 3.721, 6.133], [-6.456, -0.002, 6.797], [-4.843, 2.791, 6.797], [-3.23, 5.585, 6.797], [-4.843, -2.796, 6.797], [-3.23, -0.002, 6.797], [-1.618, 2.791, 6.797], [-0.005, -0.002, 6.797], [-4.839, 0.929, 8.118], [-3.226, 3.723, 8.118], [-1.613, 6.516, 8.118], [-3.226, -1.864, 8.118], [-1.613, 0.929, 8.118], [-6.452, -1.864, 8.118], [-6.452, 3.723, 8.118], [-6.45, 0.0, 8.782], [-4.837, 2.794, 8.782], [-3.224, 5.588, 8.782], [-4.837, -2.793, 8.782], [-3.224, 0.0, 8.782], [-1.611, 2.794, 8.782], [-8.062, 2.794, 8.782], [-3.226, 1.862, 9.442], [-1.613, 4.656, 9.442], [-6.452, 1.862, 9.442], [-1.613, -0.931, 9.442], [-6.452, -3.725, 9.442], [-4.839, -0.931, 9.442], [-4.839, 4.656, 9.442], [-6.452, -0.0, 10.77], [-4.84, 2.793, 10.77], [-3.225, 5.589, 10.769], [-4.837, -2.795, 10.77], [-3.227, 0.001, 10.77], [-1.612, 2.793, 10.769], [0.001, 0.001, 10.77], [-3.223, 1.864, 11.408], [-1.611, 4.656, 11.407], [-6.45, 1.864, 11.409], [-1.61, -0.93, 11.408], [-6.449, -3.724, 11.409], [-4.837, -0.931, 11.406], [-4.836, 4.656, 11.408], [-4.843, 0.932, 12.095], [-3.227, 3.725, 12.085], [-1.612, 6.521, 12.093], [-3.225, -1.861, 12.092], [-1.612, 0.932, 12.093], [-6.45, -1.864, 12.09], [-6.452, 3.723, 12.098], [-3.227, 1.874, 13.431], [-1.618, 4.649, 13.427], [-6.454, 1.861, 13.452], [-1.61, -0.931, 13.44], [-6.457, -3.72, 13.443], [-4.842, -0.932, 13.436], [-4.825, 4.657, 13.436], [-4.838, 0.932, 14.054], [-3.222, 3.726, 14.052], [-1.614, 6.517, 14.061], [-3.221, -1.861, 14.049], [-1.612, 0.936, 14.059], [-6.452, -1.862, 14.052], [-6.449, 3.726, 14.07], [-6.469, -0.016, 14.752], [-4.842, 2.794, 14.763], [-3.213, 5.592, 14.757], [-4.821, -2.804, 14.742], [-3.232, 0.016, 14.732], [-1.619, 2.8, 14.764], [-6.457, -5.576, 14.78], [-10.695, -0.381, 17.456], [-6.383, 3.357, 17.4], [-11.74, 5.216, 17.445], [-8.526, 1.476, 17.426], [-7.438, 8.957, 17.469], [-11.213, 2.406, 17.5], [-9.605, 7.082, 17.43], [-6.935, 6.158, 17.477], [-9.067, 4.273, 17.424], [-11.75, 0.864, 19.981], [-7.449, 4.589, 19.951], [-11.214, -1.927, 19.953], [-9.591, 2.729, 19.963], [-6.91, 1.804, 19.95], [-12.283, 3.666, 19.977], [-9.06, -0.064, 19.956], [-7.989, 7.39, 19.97], [-10.132, 5.524, 19.954], [-6.365, 7.694, 22.454], [-8.516, 5.831, 22.454], [-5.827, 4.9, 22.454], [-10.666, 3.969, 22.454], [-7.978, 3.038, 22.454], [-5.29, 2.107, 22.454], [-10.128, 1.176, 22.454], [-7.44, 0.244, 22.454], [-9.591, -1.618, 22.454], [-10.666, -0.376, 24.821], [-6.365, 3.348, 24.821], [-11.741, 5.211, 24.821], [-8.516, 1.486, 24.821], [-7.44, 8.935, 24.821], [-11.204, 2.417, 24.821], [-9.591, 7.073, 24.821], [-6.903, 6.142, 24.821], [-9.053, 4.28, 24.821]]}, "structure_relaxed_by_DFT": {"cell_angstrom": [[-1.613, 8.381, 0.0], [-6.452, -5.587, 0.0], [0.0, 0.0, 30.321]], "elements": ["Li", "Li", "Li", "Li", "Li", "Li", "Li", "O", "O", "O", "O", "O", "O", "O", "Li", "Li", "Li", "Li", "Li", "Li", "Li", "Li", "Li", "Li", "Li", "Li", "Li", "Li", "O", "O", "O", "O", "O", "O", "O", "Li", "Li", "Li", "Li", "Li", "Li", "Li", "Li", "Li", "Li", "Li", "Li", "Li", "Li", "O", "O", "O", "O", "O", "O", "O", "Li", "Li", "Li", "Li", "Li", "Li", "Li", "Li", "Li", "Li", "Li", "Li", "Li", "Li", "O", "O", "O", "O", "O", "O", "O", "Li", "Li", "Li", "Li", "Li", "Li", "Li", "Au", "Au", "Au", "Au", "Au", "Au", "Au", "Au", "Au", "Au", "Au", "Au", "Au", "Au", "Au", "Au", "Au", "Au", "Au", "Au", "Au", "Au", "Au", "Au", "Au", "Au", "Au", "Au", "Au", "Au", "Au", "Au", "Au", "Au", "Au", "Au"], "positions_angstrom": [[-3.231, 1.859, 5.5], [-1.618, 4.652, 5.5], [-6.456, 1.859, 5.5], [-1.618, -0.935, 5.5], [-6.456, -3.728, 5.5], [-4.844, -0.935, 5.5], [-4.844, 4.652, 5.5], [-4.842, 0.928, 6.133], [-3.229, 3.721, 6.133], [-1.616, 6.515, 6.133], [-3.229, -1.866, 6.133], [-1.616, 0.928, 6.133], [-6.455, -1.866, 6.133], [-6.455, 3.721, 6.133], [-6.456, -0.002, 6.797], [-4.843, 2.791, 6.797], [-3.23, 5.585, 6.797], [-4.843, -2.796, 6.797], [-3.23, -0.002, 6.797], [-1.618, 2.791, 6.797], [-0.005, -0.002, 6.797], [-4.839, 0.929, 8.118], [-3.226, 3.723, 8.118], [-1.613, 6.516, 8.118], [-3.226, -1.864, 8.118], [-1.613, 0.929, 8.118], [-6.452, -1.864, 8.118], [-6.452, 3.723, 8.118], [-6.45, 0.0, 8.782], [-4.837, 2.794, 8.782], [-3.224, 5.588, 8.782], [-4.837, -2.793, 8.782], [-3.224, 0.0, 8.782], [-1.611, 2.794, 8.782], [-8.062, 2.794, 8.782], [-3.226, 1.862, 9.442], [-1.613, 4.656, 9.442], [-6.452, 1.862, 9.442], [-1.613, -0.931, 9.442], [-6.452, -3.725, 9.442], [-4.839, -0.931, 9.442], [-4.839, 4.656, 9.442], [-6.452, 0.0, 10.758], [-4.84, 2.792, 10.758], [-3.226, 5.588, 10.758], [-4.837, -2.795, 10.758], [-3.226, -0.0, 10.759], [-1.612, 2.793, 10.758], [0.001, 0.001, 10.758], [-3.225, 1.862, 11.424], [-1.613, 4.657, 11.424], [-6.454, 1.864, 11.43], [-1.611, -0.93, 11.425], [-6.449, -3.726, 11.429], [-4.839, -0.932, 11.422], [-4.84, 4.653, 11.427], [-4.842, 0.93, 12.074], [-3.227, 3.723, 12.067], [-1.614, 6.522, 12.072], [-3.226, -1.863, 12.073], [-1.61, 0.932, 12.073], [-6.449, -1.863, 12.07], [-6.451, 3.722, 12.077], [-3.225, 1.87, 13.408], [-1.617, 4.649, 13.404], [-6.454, 1.854, 13.428], [-1.614, -0.932, 13.417], [-6.457, -3.717, 13.422], [-4.842, -0.935, 13.412], [-4.825, 4.655, 13.416], [-4.845, 0.927, 14.05], [-3.225, 3.722, 14.046], [-1.618, 6.521, 14.063], [-3.221, -1.864, 14.043], [-1.611, 0.939, 14.057], [-6.452, -1.866, 14.048], [-6.448, 3.719, 14.081], [-6.469, -0.027, 14.738], [-4.835, 2.783, 14.743], [-3.211, 5.59, 14.741], [-4.816, -2.802, 14.733], [-3.234, 0.012, 14.718], [-1.622, 2.803, 14.748], [-6.459, -5.575, 14.748], [-10.678, -0.317, 17.288], [-6.359, 3.438, 17.153], [-11.696, 5.289, 17.267], [-8.483, 1.52, 17.218], [-7.382, 9.045, 17.282], [-11.175, 2.459, 17.363], [-9.57, 7.147, 17.252], [-6.922, 6.236, 17.312], [-9.042, 4.316, 17.224], [-11.745, 0.881, 19.76], [-7.439, 4.608, 19.706], [-11.211, -1.91, 19.714], [-9.571, 2.748, 19.737], [-6.901, 1.832, 19.704], [-12.271, 3.692, 19.755], [-9.052, -0.042, 19.725], [-7.982, 7.423, 19.743], [-10.116, 5.545, 19.724], [-6.389, 7.648, 22.144], [-8.539, 5.785, 22.144], [-5.851, 4.854, 22.144], [-10.69, 3.923, 22.144], [-8.002, 2.992, 22.144], [-5.314, 2.06, 22.144], [-10.152, 1.129, 22.144], [-7.464, 0.198, 22.144], [-9.614, -1.664, 22.144], [-10.69, -0.423, 24.511], [-6.389, 3.302, 24.511], [-11.765, 5.164, 24.511], [-8.539, 1.44, 24.511], [-7.464, 8.889, 24.511], [-11.227, 2.371, 24.511], [-9.614, 7.027, 24.511], [-6.926, 6.096, 24.511], [-9.077, 4.233, 24.511]]}, "run_times": ["search of a film's placings with PET-MAD (120 atoms): 92 s on 16 vCPUs (AMD EPYC).", "r²SCAN+rVV10 relaxation of a slab, 5 runs (36 to 120 atoms): 55 to 456 s each on 16 vCPUs (AMD EPYC).", "r²SCAN+rVV10 levels of a slab (120 atoms): 118 s on 16 vCPUs (AMD EPYC)."]}